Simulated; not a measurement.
{"series": "Sr on Mg's site in different crystals", "what_changes": "the host, in order of its band gap", "about": "These values are gathered from the members' own records, and the series may have further members that aren't given here. A pair of members is compared in the methods that have both. The methods disagree on it if two put it in opposite orders, each by more than any stated margin, and it's otherwise too close to tell if one is within that margin. Signs are counted likewise. A percentage is null where the mean size is within the margin. Agreement between methods doesn't show that they're right.", "quantities": [{"quantity": "the donor level, at which it stops being positive, in eV below the conduction-band bottom", "methods_and_checks": ["Each member is one guest atom in a supercell at one k-point, corrected for the cell's size, and usually by a larger cell in r²SCAN, which in narrow gaps has four. With VASP its structures were searched for in PBEsol and relaxed in r²SCAN, with rVV10 where that is named. The hybrids HSE06 and DD-RSH-CAM, in our DFT code, start mainly from those and from each other's, and r²SCAN's levels are set against HSE06's band edges, so the three aren't independent. Spin–orbit coupling is left out. Where an element has several sites, members may be on different ones. A value that isn't settled is left out, and the members' own records have further doubts. On 104 measured levels r²SCAN was 14% of the gap off on average, which passed our mark. It missed on 3d metals on a site and in Ge. On 105 measured levels HSE06 was 13% of the gap off on average, which passed our mark. It missed on 3d metals on a site, on interstitials and in Ge. On 98 measured levels DD-RSH-CAM was 16% of the gap off on average, which passed our mark. It missed on 3d metals on a site, on interstitials, in Ge, on single acceptors, on interstitial hydrogen and on 3d metals. The tests of the method as it's run here weren't blind: the calculation, and our rules for which values count, were refined after results on those cases had been seen, though nothing was fitted to them. In earlier blind tests against measurement, all three passed our mark on hydrogen and missed it on single donors, and r²SCAN passed it on 3d metals and missed it on single acceptors. A level in the gap is never negative, so the tally of signs says nothing here."], "members": [{"member": "MgZn7Se8 (F-43m)", "note": "It is (+2/0) in DD-RSH-CAM. None was found in r²SCAN and HSE06.", "DD-RSH-CAM": 2.97}, {"member": "MgZn3Se4 (P-43m)", "note": "It is (+2/0) in HSE06 and DD-RSH-CAM. It rests on a trapped carrier's orbital in r²SCAN.", "r²SCAN": 2.58, "HSE06": 2.62, "DD-RSH-CAM": 3.06}, {"member": "MgZnSe2 (P-4m2)", "note": "It is (+2/0) in DD-RSH-CAM. It rests on a trapped carrier's orbital in r²SCAN+rVV10. None is counted, though there may be one, in HSE06.", "r²SCAN+rVV10": 2.76, "DD-RSH-CAM": 3.43}, {"member": "MgO (Fm-3m)", "note": "It rests on a trapped carrier's orbital in r²SCAN. It isn't settled in HSE06.", "r²SCAN": 5.97, "DD-RSH-CAM": 7.32}, {"member": "MgAl2O4 (Fd-3m)", "note": "It rests on a trapped carrier's orbital in r²SCAN.", "r²SCAN": 5.91, "HSE06": 6.75, "DD-RSH-CAM": 7.46}, {"member": "MgF2 (P4_2/mnm)", "note": "None was found in r²SCAN. It isn't settled in HSE06 and DD-RSH-CAM."}], "agreement": {"margin": 0.05, "all methods": {"on_each_member's_sign": {"agree": 4, "disagree": 0}, "on_each_pair's_order": {"agree": 2, "disagree": 1}}, "r²SCAN against DD-RSH-CAM": {"on_each_member's_sign": {"agree": 3, "disagree": 0}, "on_each_pair's_order": {"agree": 2, "disagree": 1}, "mean_difference": -1.13, "mean_absolute_difference_as_percent_of_the_mean_size": 18.9, "mean_absolute_difference_in_changes_between_members_as_percent_of_their_mean_size": 24.3}, "HSE06 against DD-RSH-CAM": {"on_each_member's_sign": {"agree": 2, "disagree": 0}, "on_each_pair's_order": {"agree": 1, "disagree": 0}, "mean_difference": -0.575, "mean_absolute_difference_as_percent_of_the_mean_size": 10.9, "mean_absolute_difference_in_changes_between_members_as_percent_of_their_mean_size": 6.1}}}, {"quantity": "formation energy from the elements at 0 K, with the Fermi level in mid-gap, in eV", "methods_and_checks": ["The guest comes from its element at 0 K, and any atom that it replaces returns to its own, so no compound limits their chemical potentials. The Fermi level is in the middle of HSE06's gap, and each method has its own lowest charge there. The elements have r²SCAN's structures and magnetic orders in each method, but for weak moments and moves worth under 0.05 eV, and any change that r²SCAN found in a larger supercell is added in each. Unless it's noted otherwise, the r²SCAN and rev-vdW-DF2 values are VASP's, shifted by our DFT code's difference from it on single points in r²SCAN. The HSE06 value comes from the same code and supercells as its levels, with no dispersion forces. The rev-vdW-DF2 value comes from single points in VASP on r²SCAN's structures and spins, at each charge within 0.5 eV of the lowest in r²SCAN. HSE06's and rev-vdW-DF2's formation energies haven't been checked against measurements."], "members": [{"member": "MgZn7Se8 (F-43m)", "r²SCAN": 0.1, "HSE06": 0.16, "rev-vdW-DF2": 0.24}, {"member": "MgZn3Se4 (P-43m)", "r²SCAN": -0.12, "HSE06": -0.06, "rev-vdW-DF2": 0.01}, {"member": "MgZnSe2 (P-4m2)", "r²SCAN+rVV10": -0.29, "HSE06": -0.17, "rev-vdW-DF2": -0.11}, {"member": "MgAl2O4 (Fd-3m)", "r²SCAN": 2.26, "HSE06": 2.21, "rev-vdW-DF2": 2.3}, {"member": "MgF2 (P4_2/mnm)", "r²SCAN": 0.45, "rev-vdW-DF2": 0.66}], "agreement": {"margin": 0.1, "all methods": {"on_each_member's_sign": {"agree": 3, "disagree": 0, "too_close_to_tell": 2}, "on_each_pair's_order": {"agree": 9, "disagree": 0}}, "r²SCAN against rev-vdW-DF2": {"on_each_member's_sign": {"agree": 2, "disagree": 0, "too_close_to_tell": 2}, "on_each_pair's_order": {"agree": 6, "disagree": 0}, "mean_difference": -0.13, "mean_absolute_difference_as_percent_of_the_mean_size": 16.2, "mean_absolute_difference_in_changes_between_members_as_percent_of_their_mean_size": 7.1}, "HSE06 against rev-vdW-DF2": {"on_each_member's_sign": {"agree": 3, "disagree": 0, "too_close_to_tell": 1}, "on_each_pair's_order": {"agree": 6, "disagree": 0}, "mean_difference": -0.075, "mean_absolute_difference_as_percent_of_the_mean_size": 11.3, "mean_absolute_difference_in_changes_between_members_as_percent_of_their_mean_size": 1.3}}}]}